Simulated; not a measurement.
{"formula": "Cs2SeBr2F4", "space_group": "I4/mmm", "property": "electric field gradients and quadrupole couplings", "method": {"name": "r²SCAN+rVV10", "program": "dft", "known_error": "In our tests on 74 crystals, 83 quadrupole couplings of various elements lay typically 10% from the measured ones, and within 25% four times in five, though small ones can be far off."}, "notes": ["The gradients are for atoms at rest. Vzz is the tensor's principal value of largest size. A coupling is the size of eQVzz/h, for the isotope's tabulated quadrupole moment Q (Stone, IAEA, INDC(NDS)-0833, 2021).", "The remaining notes are on the crystal's structure and ground state.", "The gap of a halide in r²SCAN+rVV10 is typically 25 to 35% too narrow, by our tests."], "structure": {"cell": {"a": 7.13, "c": 8.501}, "sites": [["Cs", "4d", 0, 0.5, 0.25], ["Se", "2a", 0, 0, 0], ["Br", "4e", 0, 0, 0.3068], ["F", "8h", 0.1921, 0.1921, 0]], "relaxed_in": "r²SCAN+rVV10", "starting_structure": "a calculated one from the Alexandria database"}, "values": {"sites": {"Cs": {"Vzz_1e21_V_per_m2": 7.61, "asymmetry": 0.0, "isotope": "133Cs", "quadrupole_coupling_size_MHz": 0.631, "highest_NQR_line_MHz": 0.135}, "Se": {"Vzz_1e21_V_per_m2": -24.9, "asymmetry": 0.0}, "Br": {"Vzz_1e21_V_per_m2": 42.1, "asymmetry": 0.0, "Vzz_axis": "along c (towards a neighbouring Se)", "isotope": "79Br", "quadrupole_coupling_size_MHz": 314, "highest_NQR_line_MHz": 157}, "F": {"Vzz_1e21_V_per_m2": 13.1, "asymmetry": 0.1}}}, "ground_state": {"method": "r²SCAN+rVV10", "program": "dft", "energy_above_hull_meV_per_atom": 46, "magnetic_order": "none"}, "notes_on_the_results": {"notes": ["By Löwdin's projections, Br's p orbital along the axis of Vzz holds 1.50 electrons, and the two across it 1.85 each on average. These counts move charge from anions to cations, so they compare only between sites with like neighbours, and to about 0.03 electron. In our tests such counts followed large changes of a gradient, but not always those of about 10%."]}, "run_times": {"this_property": ["r²SCAN+rVV10 single point with electric field gradients (9 atoms, 192 k-points): 17 s on 4 vCPUs (Intel Xeon).", "r²SCAN+rVV10 single point (9 atoms, 192 k-points): 23 s on 4 vCPUs (Intel Xeon).", "Together these used 2.7 vCPU-minutes."]}}